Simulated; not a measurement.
{"formula": "NaCdPO4", "space_group": "Pnma", "property": "relaxed structure and formation energy", "method": {"name": "r²SCAN", "program": "dft", "known_error": "On oxides and halides in our tests, it missed measured formation enthalpies by 0.07 eV per atom and volumes by 1% on average. Its competing phases and elements may have used any of our builds. Put on one zero, their energies agreed within 0.13 meV per atom in nine of ten, but about one magnetic run in fifty ended in another state."}, "notes": ["A learned potential took the relaxation's first steps, and DFT finished it. No distortion of lower symmetry was looked for, except any that an order of spins or orbitals brings, so the crystal may be unstable against one.", "The hull is built from a list of measured and predicted phases of these elements, in the same method. Most of those were relaxed by a learned potential and then loosely by DFT, which in a few left the potential's cell as it was.", "A label such as O1 counts that element's sites, in the structure's order.", "The formation energy is relative to bcc Na, hcp Cd, black P (measured enthalpies usually start from red P or else from white P, which lies higher) and O₂ molecules.", "The gap in r²SCAN is typically 20 to 30% too narrow, by our tests."], "structure": {"cell": {"a": 10.859, "b": 6.512, "c": 5.042}, "sites": [["Na", "4a", 0, 0, 0], ["Cd", "4c", 0.2149, 0.25, 0.4824], ["P", "4c", 0.3975, 0.25, 0.9302], ["O", "4c", 0.0306, 0.25, 0.677], ["O", "4c", 0.3946, 0.25, 0.2339], ["O", "8d", 0.1698, 0.5615, 0.3064]], "relaxed_in": "r²SCAN", "before_relaxation": {"source": "a measured one from the Crystallography Open Database", "space_group": "Pna2_1", "cell": {"a": 10.842, "b": 5.051, "c": 6.5}, "sites": [["Na", "4a", 0.0052, 0.0006, 0], ["Cd", "4a", 0.2142, 0.5145, 0.2491], ["P", "4a", 0.1038, 0.5673, 0.756], ["O", "4a", 0.029, 0.3272, 0.2542], ["O", "4a", 0.1072, 0.2644, 0.7427], ["O", "4a", 0.1653, 0.6971, 0.5593], ["O", "4a", 0.177, 0.6835, 0.9353]]}}, "values": {"formation_energy_eV_per_atom": -2.213, "energy_above_hull_meV_per_atom": 0, "cohesive_energy_eV_per_atom": 4.63, "band_gap_eV": 3.75, "gap_is_direct": true, "least_direct_gap_eV": 3.75, "density_g_per_cm3": 4.29, "volume_Å3_per_atom": 12.73, "magnetic_order": "none", "dimensions_of_bonding": 3, "is_polar": false, "nearest_neighbours_Å": {"P–O": 1.53, "Cd–O": 2.23, "Na–O": 2.33}, "neighbours": {"Na": "6 O (2 at 2.33, 2 at 2.40 and 2 at 2.44 Å)", "Cd": "6 O at 2.23 to 2.40 Å", "P": "4 O (1 at 1.53, 1 at 1.54 and 2 at 1.56 Å)", "O1": "1 P at 1.54 Å, 1 Cd at 2.23 Å and 2 Na at 2.33 Å", "O2": "1 P at 1.53 Å, 1 Cd at 2.32 Å and 2 Na at 2.40 Å", "O3": "1 P at 1.56 Å, 2 Cd at 2.27 and 2.40 Å and 1 Na at 2.44 Å"}, "shortest_distances_of_other_pairs_Å": {"Na–Na": 3.26, "Na–Cd": 3.5}, "lowest_mixture_of_other_formulas": [{"formula": "NaCd4(PO4)3", "space_group": "Pnma", "share_of_atoms": 0.714, "formation_energy_eV_per_atom": -2.104, "structure_is_from": "the Materials Project"}, {"formula": "Na3PO4", "space_group": "P-42_1c", "share_of_atoms": 0.286, "formation_energy_eV_per_atom": -2.371, "structure_is_from": "the Materials Project"}], "energy_above_that_mixture_meV_per_atom": -33}, "measured": ["Measured at an unlisted temperature, in space group Pna2_1: a = 10.842 Å, b = 5.051 Å and c = 6.500 Å (Research Laboratory on Engineering Materials, Tokyo Institute of Technology: Report 4, 43, 1979; COD 1527487). The relaxed volume is 0.2% larger. The relaxed crystal is more symmetric than the measured one: its cell's shape differs by strains of up to 0.2%, and its atoms are displaced by up to 0.10 Å.", "Measured on NaCdPO4 (Pna21): volume 12.71 Å³/atom (diffraction)."], "notes_on_the_results": {"notes": ["The crystal's relaxation began in space group Pna2_1 with 28 atoms in the primitive cell, and ended within 0.03 Å of the higher symmetry of space group Pnma.", "Through its 6 O, Na shares edges with 2 Na, 2 Cd and 2 P, and corners with 4 Cd and 2 P. Through its 6 O, Cd shares edges with 2 Na and 1 P, and corners with 4 Na, 4 Cd (Cd–O–Cd 128°) and 4 P. Through its 4 O, P shares edges with 2 Na and 1 Cd, and corners with 2 Na and 4 Cd.", "No other structure of this formula was found to lie lower.", "The relaxed crystal is itself among the listed phases, one from the Materials Project, and the Materials Project or the COD lists a sample in its space group.", "No moments survive from a start with parallel spins.", "The band gap is direct, at Γ."]}, "run_times": {"relaxation_and_ground_state": ["The learned potential PET-MAD, first guess at the structure, which DFT may not use (28 atoms): 15 s on 4 vCPUs (Intel Xeon).", "r²SCAN single point (28 atoms, 36 k-points, spin-polarised): 43 s on 4 vCPUs (AMD EPYC).", "r²SCAN relaxation, 2 runs (28 atoms): 18 s (36 k-points, 7 steps) and 20 s (108 k-points, 2 steps) on 16 vCPUs (AMD EPYC).", "r²SCAN single point with band energies, 2 runs (28 atoms, 36 k-points): 10 s (bands at 15 k-points) and 21 s (bands at 66 k-points) on 16 vCPUs (AMD EPYC).", "r²SCAN single point with band energies (28 atoms, 36 k-points, bands at 7 k-points): 26 s on 4 vCPUs (AMD EPYC).", "Together these used 24 vCPU-minutes."]}}